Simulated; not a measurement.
{"formula": "UAu2Sn", "space_group": "I4/mmm", "property": "orbital make-up of the electronic states", "method": {"name": "r²SCAN, with Löwdin's projections of the states", "program": "our DFT code", "known_error": "In our tests on 61 crystals, our DFT code and VASP agreed within 0.05 eV on a centre and 1 point on a share nine times in ten, but another choice of orbitals often changes a share by 10 to 60% of itself, and typically moves a centre by 0.1 eV, or by 0.3 for an early metal's d and 0.7 for a metal's p."}, "notes": ["Our DFT code projects the states on free atoms' orbitals, made orthogonal by Löwdin's method, and our own script averages over energy, so counts and shares are approximate.", "A shell's centre is the mean energy of the middle 80% of its filled states, over all its element's atoms, and its marks are the means around their 10% and 90% points. Its count includes its share of the bonds, so a formally empty shell has one too.", "Energies are from the Fermi level, and states are counted down to −12 eV, or −17 for U 6d, Sn 5s and Sn 5p. A shell may have gaps between its marks, so its centre is a mean and needn't be a level. Weight in a distant band can pull a mark far out, and the centre too.", "In reality the 5f states of U are much changed by spin–orbit coupling and by correlation, which are left out, so their figures are only a rough guide.", "Densities of states are of both spins, and are converged to about 5%, except beside narrow peaks and in dips. Those at the Fermi level are averaged over about 0.1 eV, so beside a steep edge they take in its tail.", "The rest of the states lies in shells that aren't named, such as most elements' outer s, or in no orbital, as between the atoms. Most metals' empty p shells aren't projected on, so their neighbours' counts and shares take in part of that weight.", "The d shell of U is wide enough to take in part of the neighbours' states, so its weight in the filled states and at the Fermi level can be too high.", "These states are calculated without spin–orbit coupling, which would split Au 5d and Sn 5p.", "The remaining notes are on the crystal's structure and ground state.", "A partly filled 5f shell has several states in r²SCAN, and a calculation can end in one that is up to 0.1 eV per atom above the lowest, with another gap and another ranking of the magnetic orders. In our tests, r²SCAN's volumes for metals with moments on uranium ran from 4% too small to 7% too large. An order of the 5f electrons can distort a crystal far more here than it really does: in our tests it strained a cubic one by 3.5%.", "DFT can miss strong correlation in the 5f bands of uranium, so the real states at the Fermi level may be quite different.", "r²SCAN can give a metal moments that are too large, or that the real one lacks, and can choose the wrong order."], "caution": "The crystal's structure or ground state is in some doubt; see the notes after the results.", "structure": {"cell": {"a": 4.896, "c": 7.413}, "sites": [["U", "2a", 0, 0, 0], ["Au", "4d", 0, 0.5, 0.25], ["Sn", "2b", 0, 0, 0.5]], "relaxed_in": "r²SCAN", "starting_structure": "a measured one from the Crystallography Open Database"}, "values": {"filled_shells": {"U 6d": {"electrons_per_atom": 2.8, "centre_eV": -3.55, "lower_mark_eV": -7.2, "upper_mark_eV": -0.7}, "U 5f": {"electrons_per_atom": 3.1, "centre_eV": -0.81, "lower_mark_eV": -2.9, "upper_mark_eV": -0.3}, "Au 5d": {"electrons_per_atom": 9.5, "centre_eV": -5.04, "lower_mark_eV": -5.9, "upper_mark_eV": -3.8}, "Sn 5s": {"electrons_per_atom": 1.5, "centre_eV": -7.49, "lower_mark_eV": -9.2, "upper_mark_eV": -2.5}, "Sn 5p": {"electrons_per_atom": 2.8, "centre_eV": -3.23, "lower_mark_eV": -6.3, "upper_mark_eV": -0.8}}, "states_at_the_fermi_level_per_eV_per_atom": 0.42, "mean_states_per_eV_per_atom_in_ranges_from_the_fermi_level": {"−1.5 to 0 eV": 0.84, "−0.3 to 0 eV": 0.45, "0 to 0.3 eV": 0.45, "0 to 1.5 eV": 0.95}, "shares_at_the_fermi_level_percent": {"U 5f": 38, "U 6d": 23, "Sn 5p": 15, "Au 5d": 7, "Sn 5s": 4, "the rest": 14}, "states_at_the_fermi_level_per_eV_per_atom_of_its_element": {"U 6d": 0.38, "U 5f": 0.64, "Au 5d": 0.059, "Sn 5s": 0.061, "Sn 5p": 0.26}}, "ground_state": {"method": "r²SCAN", "program": "our DFT code", "energy_above_hull_meV_per_atom": 0, "magnetic_order": "antiferromagnetic"}, "notes_on_the_results": {"notes": ["Within 1.5 eV of the Fermi level the density of states, per eV and atom and averaged over about 0.1 eV, is highest (2.24) at +1.10 eV. It stays above half of that from +0.88 to +1.33 eV. Within 1.5 eV of the Fermi level it is lowest (0.40) at +0.05 eV.", "The remaining notes are on the crystal's structure and ground state.", "Its volume ends 5% larger than in the measured structure from which it began, which is beyond the usual error.", "The crystal's relaxation began in space group Fm-3m with 4 atoms in the primitive cell, and didn't keep that symmetry.", "The ground state's moments on uranium are the spins alone, without the orbital moments that spin–orbit coupling brings. The real moments on uranium, and their order, may be quite different, and in many such metals they vanish."]}, "run_times": {"this_property": ["Our DFT code, r²SCAN single point with density of states (16 atoms, 6×6×6 k-mesh, 11×11×11 k-mesh for the density of states, spin-polarised): 93 s on 16 vCPUs (AMD EPYC)."]}}